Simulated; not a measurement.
{"what": "The passage of one Cr atom through graphene with a divacancy whose 4 rim atoms are replaced by N and O in turn.", "series": ["Metals through graphene with a divacancy whose 4 rim atoms are replaced by N and O in turn (the metal changes)", "Cr through openings in graphene (the opening changes)"], "method": "Plane-wave PAW DFT in our DFT code, with a smooth cutoff about 540 eV, Gaussian smearing of 0.05 eV, a dipole correction and a search for lower electronic states at each minimum and top. Structures, and every value that names no other method, are from r²SCAN+rVV10 on a shifted 2×2 k-mesh, at its own lattice constant. The values of HSE06+rVV10, rev-vdW-DF2, RPBE are single points at those structures, and not their own minima or saddles. HSE06's rVV10 has our DFT code's own fitted damping. RPBE has no dispersion. Each value under energies includes the change that r²SCAN+rVV10 gave on a shifted 4×4 k-mesh. The periodic cell is neutral, with one guest, and the sheet free-standing, with no substrate, metal film or field. Energies are static, with no zero-point or thermal terms, and with collinear spin and no spin–orbit coupling.", "search": "The learned potential PET-MAD-S 1.6 proposed the structures: it dropped the atom on up to ten spots of each face (or of one, where they're alike) and put it at 16 random places in the sheet, all within 2.5 Å of the defect's middle, and relaxed 11 ways through, of which 1 had its minima relaxed in DFT. The minima and tops given here were then relaxed in r²SCAN+rVV10, with every atom free and the cell fixed, the tops by a climbing elastic band. The atom was also dropped into the widest channel, and straight over the potential's best landing, in r²SCAN+rVV10 itself. The path is the lowest over all those hops, which may be joined through copies by symmetry. Hops that looked far lower than the highest weren't climbed. No path was tried on which the atom stays behind in place of one of the sheet's, so a lower route may exist.", "lab_check": "The barriers are unchecked, as we found no measured one for a metal's passage through a known opening. Against related measurements, mostly on supported sheets or bulk crystals, r²SCAN+rVV10 missed two of our marks. Taking a top under the free atom's energy plus 0.3 eV as passable, it gave 4 of 5 reported outcomes (3 of them inferred with DFT's help), but not the only one that was blocked, Au at bilayer silica. For K on graphene it gave a binding 46% (0.46 eV) stronger, and a height just over 7% lower, than those on graphite, against marks of 25% and 7%. It met our marks on 6 bond lengths in graphene's holes (1.2% off on average; 4 are EXAFS fits of N-doped carbon powders) and on adatoms' sites and magnetism (5 of 6 right, but not Co's site).", "known_errors": "The search can miss a lower path or minimum. A second one, with other random starts and twice the effort, moved 5 of 58 random cases' barriers by over 0.1 eV: one down by 0.4 eV (53%), and four up by 8 to 14%. Another learned potential led DFT to a barrier over 0.1 eV lower in 2 of 27 (by 4 to 5%), and to such a deeper minimum in 1 of 28 (by 7% of its binding). Cells about twice as large moved 10 barriers by 0.05 eV on average (1.5% of their mean, but 45% of the smallest), and their binding energies by up to 7%, though the cases that depend most on the k-mesh weren't among them. In 4 cases VASP, on the same structures, differed by up to 0.02 eV in the barrier (at most 8%) and up to 0.13 eV in the binding energy (29% of that one).", "definitions": "A minimum counts if the guest has pulled none of the sheet's atoms from its place and lies within 3.3 Å of the defect's axis, or else only where no other was found. A landing is the lowest such one that an atom dropped from that side relaxed into, which can lie within the sheet, or at which the proposed paths stopped at over 0.5 Å from the middle on that side, if the way from there has the same top. A barrier is the path's top over that landing, so it leaves out the energy to get away again afterwards. The binding energy is the free atom's and the empty sheet's, less that of the deepest minimum that counts, which needn't lie on the path. A height is over the sheet's middle plane, as that lies about the atom. The solid metal is antiferromagnetic bcc Cr.", "empty_sheet": {"cell": "C66O2N2", "unstrained_lattice_constant_A": 2.455, "faces_are_alike": true, "widest_straight_channel_radius_to_the_nuclei_A": 1.89, "buckling_A": 0.01, "cell_moment_muB": {"r²SCAN+rVV10": 0.0, "HSE06+rVV10": 0.0, "rev-vdW-DF2": 0.0, "RPBE": 0.0}, "work_function_of_the_upper_face_eV": 4.34, "about": "This is the lowest form that was found from starts near the plain cut. One whose atoms have hopped to other sites could be lower.", "largest_move_as_the_opening_relaxed_A": 0.11}, "free_atom_moment_muB": {"r²SCAN+rVV10": 6.0, "HSE06+rVV10": 6.0, "rev-vdW-DF2": 6.0, "RPBE": 6.0}, "outcome": "From above the atom relaxes as far as it does from below, so no barrier was found on the way in. What holds it back is the depth of its minimum. In r²SCAN+rVV10 the opening holds the atom 3.3 eV more tightly than the perfect sheet does, so getting away costs more than passing.", "energies": {"barrier_from_above_eV": {"r²SCAN+rVV10": 0.0}, "binding_energy_eV": {"r²SCAN+rVV10": 3.74, "HSE06+rVV10": 3.7, "rev-vdW-DF2": 3.56, "RPBE": 2.53}, "deepest_minimum_over_the_solid_metal_eV": {"r²SCAN+rVV10": 0.01}, "deepest_minimum_over_an_adatom_on_the_perfect_sheet_eV": {"r²SCAN+rVV10": -3.32, "HSE06+rVV10": -3.44, "rev-vdW-DF2": -3.15, "RPBE": -2.57}}, "agreement": {"binding_energy": "The 4 functionals span 1.21 eV (32% of r²SCAN+rVV10's value), and agree on the sign."}, "landing_from_above": {"height_A": 0.01, "nearest_neighbours_A": {"N": [1.93, 1.93], "O": [1.94, 1.94]}, "guest_hirshfeld_moment_muB": 3.55, "guest_bader_charge_e": 1.4, "largest_move_of_a_sheet_atom_A": 0.09, "cell_moment_muB": {"r²SCAN+rVV10": 4.0, "HSE06+rVV10": 4.0, "rev-vdW-DF2": 4.0, "RPBE": 4.0}, "about_the_moments": "On the finer k-mesh r²SCAN+rVV10 gives the cell 3.75 μB, so these moments, and the splitting of any levels, come partly from the coarser one.", "work_function_of_the_upper_face_eV": 3.64}, "structures": {"about": "Cartesian positions in Å, from r²SCAN+rVV10, of the guest and of 24 of the sheet's atoms about its way.", "cell": [[14.728, 0.0, 0.0], [-7.364, 12.755, 0.0], [0.0, 0.0, 14.0]], "empty": ["C -1.78 2.49 0.00", "O -0.57 1.84 0.00", "C -1.82 3.90 0.00", "C 1.82 -3.90 0.00", "O 0.57 -1.84 0.00", "C 1.78 -2.49 0.00", "N 1.84 0.41 0.00", "C 2.99 -0.27 0.00", "C 0.62 2.51 0.00", "C 1.84 1.75 0.00", "C 0.63 3.90 0.00", "C 2.97 -1.73 0.00", "C 4.28 0.38 0.00", "C 3.06 2.50 0.00", "C 4.29 1.79 0.00", "C -4.28 -0.38 0.00", "C -4.29 -1.79 0.00", "C -3.06 -2.50 0.00", "C -2.99 0.27 0.00", "N -1.84 -0.41 0.00", "C -2.97 1.73 0.00", "C -0.63 -3.90 0.00", "C -1.84 -1.75 0.00", "C -0.62 -2.51 0.00"], "landing_from_above": ["Cr 0.00 0.00 0.02", "C -1.81 2.51 0.00", "O -0.55 1.86 0.01", "C -1.82 3.90 0.00", "C 1.82 -3.90 0.01", "O 0.55 -1.86 0.02", "C 1.81 -2.51 0.01", "N 1.87 0.45 0.01", "C 3.03 -0.28 0.01", "C 0.69 2.57 0.00", "C 1.88 1.82 0.00", "C 0.64 3.95 0.00", "C 2.99 -1.73 0.01", "C 4.28 0.37 0.00", "C 3.10 2.53 -0.01", "C 4.31 1.80 0.00", "C -4.28 -0.37 0.00", "C -4.31 -1.80 0.00", "C -3.10 -2.53 0.00", "C -3.03 0.28 0.01", "N -1.87 -0.45 0.01", "C -2.99 1.73 0.01", "C -0.64 -3.95 0.00", "C -1.88 -1.82 0.01", "C -0.69 -2.57 0.01"]}, "run_times": ["relaxation with r²SCAN+rVV10 in our DFT code (2 atoms): 4 s on 8 vCPUs (AMD EPYC).", "starting structures, relaxed by the learned potential PET-MAD-S 1.6 (70 atoms): 54 s on 4 vCPUs (AMD EPYC).", "r²SCAN+rVV10 relaxations in our DFT code, with searches for lower electronic states, 12 runs (70 to 71 atoms): 152 to 1,006 s each on 16 vCPUs (AMD EPYC, Intel Xeon).", "a search for resting places and paths, by the learned potential PET-MAD-S 1.6 (71 atoms): 960 s on 8 vCPUs (AMD EPYC).", "single points in our DFT code, with searches for lower electronic states, by r²SCAN+rVV10, rev-vdW-DF2, RPBE, 3 runs (1 to 71 atoms): 54 to 536 s each on 16 vCPUs (AMD EPYC, Intel Xeon).", "HSE06+rVV10 single point in our DFT code, started from r²SCAN+rVV10's, with searches for lower electronic states (71 atoms): 1,164 s on 16 vCPUs (Intel Xeon).", "HSE06+rVV10 single point in our DFT code, started from r²SCAN+rVV10's, with searches for lower electronic states, 2 runs (1 to 70 atoms): 17 to 43 s each on one H200.", "r²SCAN+rVV10 relaxation of the solid metal in our DFT code (2 atoms): 28 s on 8 vCPUs (AMD EPYC)."]}